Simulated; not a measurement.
{"formula": "Na2CuAlF7", "space_group": "Imma", "property": "relaxed structure and formation energy", "method": {"name": "r²SCAN+U (U = 3 eV on Cu)", "program": "dft", "known_error": "On oxides, oxysalts and halides of mono- and divalent Cu in our tests, each left out of the fit of its elements' energies, it missed measured formation enthalpies by 0.02 eV per atom on average. Its competing phases and elements may have used any of our builds. Put on one zero, their energies agreed within 0.13 meV per atom in nine of ten, but about one magnetic run in fifty ended in another state."}, "notes": ["The hull is built from a list of measured and predicted phases of these elements, in the same method. Most of those were relaxed by a learned potential and then loosely by DFT, which in a few left the potential's cell as it was.", "The energies of the metals with a U, and of O₂, F₂ and Cl₂, each have a shift that is fitted to measured formation enthalpies.", "A label such as Na1 counts that element's sites, in the structure's order.", "The formation energy is relative to bcc Na, Cu's fitted energy, fcc Al and F₂'s fitted energy.", "Our list of phases has no other structure of this formula, so none was compared.", "In our tests on five chlorides and bromides, the gap in r²SCAN with a U was up to 1.5 eV too narrow. We have tested no fluoride, whose gap may be several eV too narrow.", "r²SCAN+U can choose the wrong magnetic order, or give one to a crystal that really has none."], "caution": "Some of these results are doubtful; see the notes after them.", "values": {"formation_energy_eV_per_atom": -3.043, "energy_above_hull_meV_per_atom": 13, "band_gap_eV": 2.92, "gap_is_direct": false, "least_direct_gap_eV": 2.95, "density_g_per_cm3": 3.44, "volume_Å3_per_atom": 11.84, "magnetic_order": "antiferromagnetic", "kind_of_order_is_decided_in_this_method": true, "net_moment_μB_per_formula_unit": 0.0, "dimensions_of_bonding": 3, "is_polar": false, "nearest_neighbours_Å": {"Al–F": 1.8, "Cu–F": 1.9, "Na–F": 2.21}, "neighbours": {"Na1": "8 F (2 at 2.21, 4 at 2.46 and 2 at 2.76 Å) [NaF₈ hexagonal bipyramid]", "Na2": "8 F (4 at 2.45 and 4 at 2.72 Å)", "Cu": "6 F (2 at 1.90 and 4 at 2.04 Å) [CuF₆ octahedron, angles 84 to 96°]", "Al": "6 F (4 at 1.80 and 2 at 1.84 Å) [AlF₆ octahedron, angles 86 to 94°]", "F1": "2 Cu at 1.90 Å (131° apart) and 2 Na at 2.76 Å", "F2": "1 Al at 1.84 Å and 3 Na (1 at 2.21 and 2 at 2.45 Å)", "F3": "1 Al at 1.80 Å, 1 Cu at 2.04 Å (Al–F–Cu 139°) and 2 Na at 2.46 and 2.72 Å"}, "shortest_distances_of_other_pairs_Å": {"Na–Na": 3.45, "Na–Al": 3.45, "Cu–Cu": 3.45, "Na–Cu": 3.59, "Cu–Al": 3.59}, "lowest_mixture_of_other_formulas": [{"formula": "Na5Al3F14", "space_group": "P4/mnc", "share_of_atoms": 0.5, "formation_energy_eV_per_atom": -3.534, "structure_is_from": "the Materials Project"}, {"formula": "CuF2", "space_group": "P2_1/c", "share_of_atoms": 0.273, "formation_energy_eV_per_atom": -1.878, "structure_is_from": "the Materials Project"}, {"formula": "Na3AlF6", "space_group": "P2_1/c", "share_of_atoms": 0.227, "formation_energy_eV_per_atom": -3.415, "structure_is_from": "the Materials Project"}], "energy_above_that_mixture_meV_per_atom": 13}, "structure": {"cell": {"a": 6.891, "b": 10.179, "c": 7.429}, "sites": [["Na", "4a", 0, 0, 0], ["Na", "4c", 0.25, 0.25, 0.25], ["Cu", "4d", 0.25, 0.25, 0.75], ["Al", "4b", 0, 0, 0.5], ["F", "4e", 0, 0.25, 0.8563], ["F", "8h", 0, 0.0798, 0.2773], ["F", "16j", 0.1906, 0.1124, 0.5588]], "relaxed_in": "r²SCAN+U (U = 3 eV on Cu)", "before_relaxation": {"source": "a calculated one from the Open Quantum Materials Database", "space_group": "Imma", "cell": {"a": 6.912, "b": 9.961, "c": 7.214}, "sites": [["Na", "4a", 0, 0, 0], ["Na", "4c", 0.25, 0.25, 0.25], ["Cu", "4d", 0.25, 0.25, 0.75], ["Al", "4b", 0, 0, 0.5], ["F", "4e", 0, 0.25, 0.8672], ["F", "8h", 0, 0.0849, 0.2731], ["F", "16j", 0.1932, 0.1122, 0.5583]]}}, "notes_on_the_results": {"notes": ["DFT reaches this structure both by itself and after a learned potential has taken the relaxation's first steps. No distortion of lower symmetry was looked for, except any that an order of spins or orbitals brings, so the crystal may be unstable against one.", "Through its 8 F, Na1 shares edges with 4 Na, 4 Cu and 2 Al, and corners with 2 Na and 2 Al. Through its 8 F, Na2 shares edges with 6 Na, 2 Cu and 4 Al. Through its 6 F, Cu shares edges with 6 Na, and corners with 2 Cu (Cu–F–Cu 131°) and 4 Al. Through its 6 F, Al shares edges with 6 Na, and corners with 2 Na and 4 Cu.", "Occupations of the d shells' natural orbitals, out of 1 for each spin, with U = 3 eV on Cu: Cu, majority 1.00 × 2, 0.99 × 3 and minority 1.00 × 4, 0.18.", "The electrons with a U may settle in several states, and this is the lowest that a search found in this cell.", "The band gap is indirect, from the zone-boundary point k = (0, 1, 0) to the zone-boundary point k = (0.5, 0, 0.5). The least direct gap lies at a point near k = (0.67, 0, 0). Here k is in the reciprocal axes of the conventional cell."]}, "run_times": {"relaxation_and_ground_state": ["The learned potential PET-MAD, first guess at the structure, which DFT may not use (22 atoms): 12 s on 4 vCPUs (AMD EPYC).", "r²SCAN+U single point, 12 runs (22 atoms): from 11 s (45 k-points, light settings) to 36 s (48 k-points, spin-polarised) on 4 vCPUs, summing to 4.6 min.", "r²SCAN+U single point, 8 runs (spin-polarised): from 6 s to 32 s (both of those: 22 atoms, 144 k-points) on 16 vCPUs, summing to 2.6 min.", "r²SCAN+U search for the lowest filling of the orbitals, 3 runs (22 atoms, 16 k-points, spin-polarised, light settings): 42 to 68 s each on 4 vCPUs, summing to 2.6 min.", "r²SCAN+U relaxation, 2 runs (22 atoms, spin-polarised): 9 s (3×3×3 k-mesh, 5 steps) and 19 s (45 k-points, 6 steps) on 16 vCPUs (Intel Xeon).", "r²SCAN+U single point with band energies, 2 runs (22 atoms, 144 k-points, spin-polarised): 50 s (bands at 78 k-points) and 52 s (bands at 25 k-points) on 16 vCPUs (Intel Xeon).", "Together these used 1.8 vCPU-hours."]}}